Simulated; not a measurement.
{"formula": "Rb2CdPb", "space_group": "Cmcm", "property": "relaxed structure and formation energy", "method": {"name": "r²SCAN", "program": "our DFT code", "known_error": "On alloys and other crystals with few anions or none in our tests, it missed measured formation enthalpies by 0.05 eV per atom and volumes by 1.5% on average. Its competing phases and elements may have used any of our builds. Put on one zero, their energies agreed within 0.13 meV per atom in nine of ten, but about one magnetic run in fifty ended in another state."}, "notes": ["A learned potential took the relaxation's first steps, and DFT finished it. No distortion of lower symmetry was looked for, except any that an order of spins or orbitals brings, so the crystal may be unstable against one.", "The values with spin–orbit coupling rest on a further run, with no atom moved. All the others leave it out. In our tests on six compounds, our DFT code and VASP differed by 0.01 eV per atom on average in the coupling's effect on the formation energy.", "The hull is built from a list of measured and predicted phases of these elements, in the same method. Most of those were relaxed by a learned potential and then loosely by DFT, which in a few left the potential's cell as it was.", "Without spin–orbit coupling, which lowers free atoms of Tl, Pb, Bi and Po, the cohesive energy is too high.", "The formation energy is relative to bcc Rb, hcp Cd and fcc Pb.", "Without spin–orbit coupling, the gap in r²SCAN of a compound of Pb, Bi or Po can be far wider than the real one, as it is in PbTe and Bi₂Te₃."], "caution": "Some of these results are doubtful; see the notes after them.", "values": {"formation_energy_eV_per_atom": -0.263, "energy_above_hull_meV_per_atom": 0, "cohesive_energy_eV_per_atom": 1.61, "band_gap_eV": 0.3, "gap_is_direct": false, "least_direct_gap_eV": 0.48, "density_g_per_cm3": 4.73, "volume_Å3_per_atom": 43.09, "magnetic_order": "none", "formation_energy_with_spin_orbit_eV_per_atom": -0.279, "band_gap_with_spin_orbit_eV": 0.34, "least_direct_gap_with_spin_orbit_eV": 0.55, "dimensions_of_bonding": 3, "is_polar": false, "nearest_neighbours_Å": {"Cd–Pb": 2.85, "Rb–Pb": 3.92}, "neighbours": {"Rb": "4 Pb (1 at 3.92, 1 at 3.94 and 2 at 4.01 Å), 7 Rb at 3.95 to 4.76 Å and 4 Cd (2 at 4.05 and 2 at 4.35 Å)", "Cd": "2 Pb at 2.85 Å (180° apart), 2 Cd at 3.40 Å and 8 Rb (4 at 4.05 and 4 at 4.35 Å)", "Pb": "2 Cd at 2.85 Å (73° apart) and 8 Rb (2 at 3.92, 2 at 3.94 and 4 at 4.01 Å)"}, "lowest_mixture_of_other_formulas": [{"formula": "RbPb", "space_group": "I4_1/acd", "share_of_atoms": 0.5, "formation_energy_eV_per_atom": -0.366, "structure_is_from": "the Materials Project"}, {"formula": "Rb3Cd16", "space_group": "P4/nnc", "share_of_atoms": 0.297, "formation_energy_eV_per_atom": -0.108, "structure_is_by_analogy": true}, {"formula": "Rb", "share_of_atoms": 0.203}], "energy_above_that_mixture_meV_per_atom": -48}, "structure": {"cell": {"a": 11.534, "b": 8.799, "c": 6.793}, "sites": [["Rb", "8g", 0.171, 0.3527, 0.25], ["Cd", "4a", 0, 0, 0], ["Pb", "4c", 0, 0.7397, 0.25]], "relaxed_in": "r²SCAN", "before_relaxation": {"source": "a calculated one, made by putting other elements into a structure from the Materials Project or the Crystallography Open Database and relaxing it with the learned potential PET-OMat", "space_group": "Cmcm", "cell": {"a": 11.754, "b": 8.902, "c": 6.914}, "sites": [["Rb", "8g", 0.1733, 0.3506, 0.25], ["Cd", "4a", 0, 0, 0], ["Pb", "4c", 0, 0.7376, 0.25]]}}, "notes_on_the_results": {"notes": ["With a gap as narrow as this crystal's, r²SCAN can put the wrong valley lowest, as it does in Ge.", "Learned potentials relaxed some other structures of this formula and put them higher, and DFT didn't calculate them. The nearest is in space group F-43m, and is estimated to lie about 145 meV per atom higher.", "The relaxed crystal is itself among the listed phases, one built by analogy.", "No moments survive from a start with parallel spins.", "The band gap is indirect, from the zone-boundary point k = (1, 0, 0) to Γ. The least direct gap lies at Γ. Here k is in the reciprocal axes of the conventional cell.", "Spin–orbit coupling changes the gap by at most a third, and on average narrows the direct gaps by under a third of the least one, so the bands are taken not to be inverted by it."]}, "run_times": {"relaxation_and_ground_state": ["Our DFT code, r²SCAN single point, 5 runs (8 atoms): from 8 s (36 k-points) to 18 s (32 k-points, spin-polarised) on 4 vCPUs (Intel Xeon), summing to 65 s.", "Our DFT code, r²SCAN relaxation (8 atoms, 75 k-points, 5 steps): 18 s on 4 vCPUs (Intel Xeon).", "Our DFT code, r²SCAN relaxation (8 atoms, 144 k-points, 4 steps): 7 s on 16 vCPUs (Intel Xeon).", "Our DFT code, r²SCAN single point with band energies (8 atoms, 72 k-points, bands at 86 k-points): 8 s on 16 vCPUs (AMD EPYC).", "Our DFT code, r²SCAN single point with band energies (8 atoms, 72 k-points, bands at 14 k-points): 11 s on 4 vCPUs (Intel Xeon).", "Our DFT code, r²SCAN+SOC single point with band energies, 2 runs (8 atoms, 36 k-points): 11 s (with a search for the band edges over many further k-points) and 12 s (bands at 12 k-points) on 16 vCPUs (Intel Xeon).", "Together these used 16 vCPU-minutes."]}}